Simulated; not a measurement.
{"formula": "LaGeF", "space_group": "Cmcm", "property": "orbital make-up of the electronic states", "method": {"name": "r²SCAN, with Löwdin's projections of the states", "program": "our DFT code", "known_error": "In our tests on 61 crystals, our DFT code and VASP agreed within 0.05 eV on a centre and 1 point on a share nine times in ten, but another choice of orbitals often changes a share by 10 to 60% of itself, and typically moves a centre by 0.1 eV, or by 0.3 for an early metal's d and 0.7 for a metal's p."}, "notes": ["Our DFT code projects the states on free atoms' orbitals, made orthogonal by Löwdin's method, and our own script averages over energy, so counts and shares are approximate.", "A shell's centre is the mean energy of the middle 80% of its filled states, over all its element's atoms, and its marks are the means around their 10% and 90% points. Its count includes its share of the bonds, so a formally empty shell has one too.", "What a shell has below the lowest energy that is counted, as in the 2s bands of N, O and F, is left out, so its count can be short.", "Energies are from the Fermi level, and states are counted down to −12 eV, or −17 for Ge 4s. A shell may have gaps between its marks, so its centre is a mean and needn't be a level. Weight in a distant band can pull a mark far out, and the centre too.", "Densities of states are of both spins, and are converged to about 5%, except beside narrow peaks and in dips. Those at the Fermi level are averaged over about 0.1 eV, so beside a steep edge they take in its tail.", "The rest of the states lies in shells that aren't named, such as most elements' outer s, or in no orbital, as between the atoms. Most metals' empty p shells aren't projected on, so their neighbours' counts and shares take in part of that weight.", "The d shell of La is wide enough to take in part of the neighbours' states, so its weight in the filled states and at the Fermi level can be too high.", "The f shell of La is empty in the free atom, so its count is mixed in from other states, and its weight in the filled states and at the Fermi level depends much on the projection."], "caution": "The crystal's structure or ground state is in some doubt; see the notes after the results.", "structure": {"cell": {"a": 4.202, "b": 14.097, "c": 4.021}, "sites": [["La", "4c", 0, 0.1379, 0.25], ["Ge", "4c", 0, 0.4485, 0.25], ["F", "4c", 0, 0.745, 0.25]], "relaxed_in": "r²SCAN", "starting_structure": "a calculated one from the Alexandria database"}, "values": {"filled_shells": {"La 5d": {"electrons_per_atom": 1.6, "centre_eV": -3.9, "lower_mark_eV": -8.7, "upper_mark_eV": -0.8}, "La 4f": {"electrons_per_atom": 0.2, "centre_eV": -3.03, "lower_mark_eV": -7.7, "upper_mark_eV": -0.4}, "Ge 4s": {"electrons_per_atom": 1.3, "centre_eV": -8.75, "lower_mark_eV": -11.0, "upper_mark_eV": -5.3}, "Ge 4p": {"electrons_per_atom": 2.8, "centre_eV": -2.81, "lower_mark_eV": -6.8, "upper_mark_eV": -1.3}, "F 2p": {"electrons_per_atom": 5.5, "centre_eV": -7.55, "lower_mark_eV": -8.0, "upper_mark_eV": -7.0}}, "states_at_the_fermi_level_per_eV_per_atom": 0.2, "mean_states_per_eV_per_atom_in_ranges_from_the_fermi_level": {"−1.5 to 0 eV": 0.2, "−0.3 to 0 eV": 0.12, "0 to 0.3 eV": 0.19, "0 to 1.5 eV": 0.53}, "shares_at_the_fermi_level_percent": {"La 5d": 62, "Ge 4p": 17, "La 4f": 12, "F 2p": 2, "Ge 4s": 1, "the rest": 6}, "states_at_the_fermi_level_per_eV_per_atom_of_its_element": {"La 5d": 0.37, "La 4f": 0.072, "Ge 4s": 0.003, "Ge 4p": 0.097, "F 2p": 0.014}}, "ground_state": {"method": "r²SCAN", "program": "our DFT code", "energy_above_hull_meV_per_atom": 0, "magnetic_order": "none"}, "notes_on_the_results": {"notes": ["Within 1.5 eV of the Fermi level the density of states, per eV and atom and averaged over about 0.1 eV, is highest (2.00) at the upper end of that range. Within 1.5 eV of the Fermi level it is lowest (0.10) at −0.20 eV.", "The remaining notes are on the crystal's structure and ground state.", "The ground state's bands, in r²SCAN, touch or overlap only slightly, and that functional can close a real gap."]}, "run_times": {"this_property": ["Our DFT code, r²SCAN single point with density of states (6 atoms, 9×9×9 k-mesh, 16×16×16 k-mesh for the density of states): 21 s on 16 vCPUs (AMD EPYC)."]}}